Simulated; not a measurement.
{"formula": "Ba2ScTaO6", "space_group": "Fm-3m", "property": "lattice thermal conductivity", "of": {"temperature_K": 300}, "method": {"name": "the phonons' Boltzmann equation with three-phonon, four-phonon and isotope scattering, and wave-like tunnelling between branches, on forces from r²SCAN", "program": "The DFT code, phono3py 4.13 and FourPhonon 1.3, with our own scripts for the force constants", "known_error": "In our test of r²SCAN near 300 K on 44 crystals that are bonded in three dimensions, it lay typically 13% above single crystals' measured values and 50% above polycrystals', and one in ten was off by a factor of 2."}, "notes": ["The crystal is taken as perfectly ordered, and any mixing of its elements on one kind of site, as in a solid solution, would usually lower the conductivity, and greatly if their masses differ widely.", "The conductivity is a mean over directions, for the perfect lattice as it is at 0 K, whether or not that survives to this temperature.", "The force constants were fitted to the forces in 52 randomly displaced supercells, with Born charges found by perturbation theory with r²SCAN.", "The strongest bonds set the cubic forces' share, which says little of a loosely held atom.", "The carriers' medians are weighted by the heat that each mode carries, and that of the free path needn't be the product of the other two. These medians follow whichever modes still carry the heat, so more scattering can raise them.", "Branches are counted from the lowest at each wavevector.", "The phonons' mesh has 729 wavevectors, and a listed mode's share of the heat is that of all its equivalent wavevectors together. The modes nearest Γ also stand for the longer waves that the mesh misses, so their shares, and those of the lowest frequencies, depend on the mesh.", "Tunnelling between branches is in the conductivity, and is left out of the shares of the heat and of the medians.", "The grains' walls are taken to scatter every phonon.", "Wavevectors q are in the reciprocal axes of the conventional cell.", "The values leave out spin–orbit coupling.", "The remaining notes are on the crystal's structure and ground state.", "In a wide-gap oxide of Ti, V, Nb, Ta, Mo or W, the gap in r²SCAN is typically 0 to 15% below the measured edge of absorption, by our tests."], "structure": {"cell": {"a": 8.237}, "sites": [["Ba", "8c", 0.25, 0.25, 0.25], ["Sc", "4a", 0, 0, 0], ["Ta", "4b", 0.5, 0.5, 0.5], ["O", "24e", 0.2574, 0, 0]], "relaxed_in": "r²SCAN", "starting_structure": "a calculated one from the Materials Project"}, "values": {"conductivity_W_per_m_K": 7.5, "isotopically_pure_conductivity_W_per_m_K": 7.6, "conductivity_in_100_nm_grains_W_per_m_K": 5.3, "frequency_below_which_heat_is_carried_in_100_nm_grains_cm-1": {"50%": 123, "90%": 312}, "percent_of_heat_by_the_lowest_three_branches_in_100_nm_grains": 44, "lattice_thermal_diffusivity_mm2_per_s": 3.1, "isochoric_heat_capacity_MJ_per_m3_K": 2.43, "heat_carriers": {"median_free_path_nm": 24, "median_speed_km_per_s": 3.2, "median_lifetime_ps": 9.7, "percent_of_heat_capacity_that_carries_half_the_heat": 1.3}, "frequency_below_which_heat_is_carried_cm-1": {"50%": 81, "90%": 282}, "percent_of_heat_by_frequency_cm-1": {"0 to 50": 27, "50 to 100": 32, "100 to 150": 12, "150 to 200": 11, "200 to 250": 5, "250 to 300": 5, "300 to 350": 4, "over 350": 4}, "percent_of_heat_by_branch": {"1": 16, "2": 18, "3": 26, "4": 1, "5": 1, "6": 2, "7 to 30": 36}, "modes_that_carry_the_most_heat": [{"branch": 3, "at": "q = (1/9, 1/9, 1/9)", "equivalent_wavevectors": 8, "frequency_cm-1": 49, "speed_km_per_s": 6.1, "lifetime_ps": 35, "percent_of_heat": 10.7}, {"branch": 3, "at": "q = (1/3, 1/9, 1/9)", "equivalent_wavevectors": 24, "frequency_cm-1": 87, "speed_km_per_s": 4.6, "lifetime_ps": 13, "percent_of_heat": 5.0}, {"branch": 3, "at": "q = (2/9, 2/9, 0)", "equivalent_wavevectors": 12, "frequency_cm-1": 77, "speed_km_per_s": 5.2, "lifetime_ps": 16, "percent_of_heat": 4.1}, {"branch": 3, "at": "q = (2/9, 0, 0)", "equivalent_wavevectors": 6, "frequency_cm-1": 56, "speed_km_per_s": 5.7, "lifetime_ps": 19, "percent_of_heat": 3.6}, {"branch": 2, "at": "q = (2/9, 0, 0)", "equivalent_wavevectors": 6, "frequency_cm-1": 33, "speed_km_per_s": 3.4, "lifetime_ps": 52, "percent_of_heat": 3.5}, {"branch": 1, "at": "q = (2/9, 0, 0)", "equivalent_wavevectors": 6, "frequency_cm-1": 33, "speed_km_per_s": 3.4, "lifetime_ps": 52, "percent_of_heat": 3.5}, {"branch": 1, "at": "q = (1/9, 1/9, 1/9)", "equivalent_wavevectors": 8, "frequency_cm-1": 29, "speed_km_per_s": 3.5, "lifetime_ps": 31, "percent_of_heat": 3.1}, {"branch": 2, "at": "q = (1/9, 1/9, 1/9)", "equivalent_wavevectors": 8, "frequency_cm-1": 29, "speed_km_per_s": 3.5, "lifetime_ps": 31, "percent_of_heat": 3.1}], "heat_capacity_weighted_anharmonic_linewidth_percent_of_frequency": 1.8, "cubic_forces_at_classical_thermal_displacements_percent_of_harmonic": 14, "four_phonon_percent_of_heat_carrying_phonons_scattering": 8, "tunnelling_percent_of_conductivity": 5}, "ground_state": {"method": "r²SCAN", "program": "dft", "energy_above_hull_meV_per_atom": 0, "magnetic_order": "none"}, "notes_on_the_results": {"notes": ["The conductivity would be 9% higher without four-phonon scattering, and 1% lower in the relaxation-time approximation.", "Our own correction for the longest sound waves, which phono3py's mesh samples poorly, gives 13% of the conductivity.", "Tunnelling isn't calculated again for the mean values without four-phonon scattering, with one isotope of each element and in grains, but is held at 0.37 W/(m K).", "By the fitted force constants, the lowest optical mode at Γ is 115 cm⁻¹, with 100% of its kinetic energy on O; and the lowest mode of the waves that double the cell, at L, is 87 cm⁻¹, moving the atoms mostly across the wavevector, with 76% of its kinetic energy on Ba and 21% on Ta.", "A separate calculation of its harmonic spectrum, by frozen waves, found no imaginary mode at its own wavevectors."]}, "run_times": {"this_property": ["Drawing of randomly displaced supercells: 1 s on 4 vCPUs (AMD EPYC).", "r²SCAN single point, 34 runs: from 13 s (30 atoms, 12 k-points) to 39 s (40 atoms, 12 k-points) on 4 vCPUs (AMD EPYC), summing to 13 min.", "r²SCAN single point, 22 runs (50 atoms): from 10 s (2×2×2 k-mesh) to 17 s (9 k-points) on 16 vCPUs (AMD EPYC), summing to 4.5 min.", "r²SCAN DFPT permittivity and Born charges with their ground state (10 atoms, 4×4×4 k-mesh, further k-points of its own for the field's response): 13 s on 4 vCPUs (AMD EPYC).", "phono3py and FourPhonon, phonon Boltzmann transport with three-phonon scattering and randomly sampled four-phonon processes, after a fit of force constants to given forces (10 atoms, 729 three-phonon q-points): 41 s on 16 vCPUs (Intel Xeon).", "Together these used 2.2 vCPU-hours."]}}